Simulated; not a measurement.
{"formula": "YAsSe", "space_group": "P4/nmm", "property": "orbital make-up of the electronic states", "method": {"name": "r²SCAN, with Löwdin's projections of the states", "program": "our DFT code", "known_error": "In our tests on 61 crystals, our DFT code and VASP agreed within 0.05 eV on a centre and 1 point on a share nine times in ten, but another choice of orbitals often changes a share by 10 to 60% of itself, and typically moves a centre by 0.1 eV, or by 0.3 for an early metal's d and 0.7 for a metal's p."}, "notes": ["Our DFT code projects the states on free atoms' orbitals, made orthogonal by Löwdin's method, and our own script averages over energy, so counts and shares are approximate.", "A shell's centre is the mean energy of the middle 80% of its filled states, over all its element's atoms, and its marks are the means around their 10% and 90% points. Its count includes its share of the bonds, so a formally empty shell has one too.", "Energies are from the Fermi level, and states are counted down to −17 eV. A shell may have gaps between its marks, so its centre is a mean and needn't be a level. Weight in a distant band can pull a mark far out, and the centre too.", "Densities of states are of both spins, and are converged to about 5%, except beside narrow peaks and in dips. Those at the Fermi level are averaged over about 0.1 eV, so beside a steep edge they take in its tail.", "The rest of the states lies in shells that aren't named, such as most elements' outer s, or in no orbital, as between the atoms. Most metals' empty p shells aren't projected on, so their neighbours' counts and shares take in part of that weight.", "The d shell of Y is wide enough to take in part of the neighbours' states, so its weight in the filled states and at the Fermi level can be too high.", "These states are calculated without spin–orbit coupling, which would split Se 4p."], "caution": "Some of these results are doubtful; see the notes after them.", "values": {"filled_shells": {"Y 4d": {"electrons_per_atom": 1.9, "centre_eV": null, "lower_mark_eV": null, "upper_mark_eV": -0.8}, "As 4s": {"electrons_per_atom": 1.7, "centre_eV": -10.48, "lower_mark_eV": -12.8, "upper_mark_eV": -5.3}, "As 4p": {"electrons_per_atom": 3.4, "centre_eV": -2.79, "lower_mark_eV": null, "upper_mark_eV": -0.7}, "Se 4p": {"electrons_per_atom": 4.6, "centre_eV": -2.45, "lower_mark_eV": -4.2, "upper_mark_eV": -0.9}}, "states_at_the_fermi_level_per_eV_per_atom": 0.12, "mean_states_per_eV_per_atom_in_ranges_from_the_fermi_level": {"−1.5 to 0 eV": 0.57, "−0.3 to 0 eV": 0.34, "0 to 0.3 eV": 0.054, "0 to 1.5 eV": 0.11}, "shares_at_the_fermi_level_percent": {"As 4p": 51, "Se 4p": 24, "Y 4d": 15, "As 4s": 7, "the rest": 3}, "states_at_the_fermi_level_per_eV_per_atom_of_its_element": {"Y 4d": 0.053, "As 4s": 0.024, "As 4p": 0.18, "Se 4p": 0.086}}, "structure": {"origin_choice": 2, "cell": {"a": 3.901, "c": 8.783}, "sites": [["Y", "2c", 0.25, 0.25, 0.2783], ["As", "2a", 0.75, 0.25, 0], ["Se", "2c", 0.25, 0.25, 0.6252]], "relaxed_in": "r²SCAN", "starting_structure": "a calculated one from the Alexandria database"}, "ground_state": {"method": "r²SCAN", "program": "our DFT code", "energy_above_hull_meV_per_atom": 22, "magnetic_order": "none"}, "notes_on_the_results": {"notes": ["Part of Y 4d lies far down, among the s bands, which pull its lower mark down to −11.1 eV, and can pull its centre too, which comes out at −3.16 eV, so neither is given as a value.", "Part of As 4p lies far down, among the s bands, which pull its lower mark down to −7.0 eV, so that isn't given as a value.", "Averaged over about 0.1 eV, the curve that gives the ranges' means has 0.056 at its own Fermi level, so the figures at the Fermi level depend much on how the states are smeared and sampled.", "Within 1.5 eV of the Fermi level the density of states, per eV and atom and averaged over about 0.1 eV, is highest (0.85) at −1.20 eV. Within 1.5 eV of the Fermi level it is lowest (0.032) at +0.05 eV.", "The remaining notes are on the crystal's structure and ground state.", "The crystal lies 22 meV per atom above another structure of this formula, one from the Materials Project in space group Pnma."]}, "run_times": {"this_property": ["Our DFT code, r²SCAN single point with density of states (6 atoms, 324 k-points, 2,312-point k-mesh for the density of states): 23 s on 4 vCPUs (AMD EPYC)."]}}